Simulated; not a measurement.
{"formula": "Tb2Ti2O5S2", "space_group": "I4/mmm", "property": "infrared spectrum", "method": {"name": "r²SCAN, from the harmonic vibrations at Γ and the Born charges", "program": "our DFT code", "known_error": "In our tests of r²SCAN on 200 measured infrared and Raman lines of 41 crystals, half of the frequencies were within 1.6% and nine in ten within 7%, soft ones worst, but no intensity was compared with a measurement; none of those tests used our PAW files with 4f in the core."}, "notes": ["By symmetry, the optical modes are 4A1g + B1g + 5Eg, seen in Raman spectra alone; 4A2u + 5Eu, seen in infrared spectra alone; and B2u, seen in neither.", "Only a few kinds of bond are examined in naming a mode's motion, so it may also stretch others.", "The lines are at their harmonic, transverse frequencies. Stability away from Γ wasn't calculated. Intensities are areas, averaged over directions and for a mole of the formula as it's written. A relative one has the largest as 100, and is null where symmetry forbids the line. Brackets give the direction of the field that is absorbed. Only the main shares of the kinetic energy are given.", "The remaining notes are on the crystal's structure and ground state.", "Tb is calculated as trivalent, with its 4f electrons held in the core, so their moment and levels are left out. Its PAW file is pslibrary's, regenerated with an added f projector that was set by agreement with VASP.", "Tb's filled 4f level can really lie above the anions' bands, and narrow the gap greatly."], "caution": "Some of these results are doubtful; see the notes after them.", "values": {"infrared_active_lines": 9, "strongest_line_cm-1": 224, "its_intensity_km_per_mol": 5212, "total_intensity_km_per_mol": 20024, "highest_polar_longitudinal_frequency_cm-1": 1027, "lines": [{"frequency_cm-1": 63, "symmetry": "Eg", "relative_intensity": null, "raman_active": true, "kinetic_energy": "Tb 70%"}, {"frequency_cm-1": 114, "symmetry": "A1g", "relative_intensity": null, "raman_active": true, "kinetic_energy": "Tb 90%"}, {"frequency_cm-1": 127, "symmetry": "Eu (⊥ c)", "relative_intensity": 17, "raman_active": false, "kinetic_energy": "Ti 60%, Tb 21%, O 15%"}, {"frequency_cm-1": 147, "symmetry": "Eg", "relative_intensity": null, "raman_active": true, "kinetic_energy": "Ti 81%, Tb 16%"}, {"frequency_cm-1": 180, "symmetry": "A2u (∥ c)", "relative_intensity": 8, "raman_active": false, "kinetic_energy": "Ti 58%, S 24%"}, {"frequency_cm-1": 205, "symmetry": "A2u (∥ c)", "relative_intensity": 28, "raman_active": false, "kinetic_energy": "S 51%, Tb 33%, O 15%"}, {"frequency_cm-1": 224, "symmetry": "Eu (⊥ c)", "relative_intensity": 100, "raman_active": false, "kinetic_energy": "O 45%, S 31%"}, {"frequency_cm-1": 228, "symmetry": "Eu (⊥ c)", "relative_intensity": 24, "raman_active": false, "kinetic_energy": "O 70%"}, {"frequency_cm-1": 233, "symmetry": "Eg", "relative_intensity": null, "raman_active": true, "kinetic_energy": "O 83%", "motion": "stretches Ti–O"}, {"frequency_cm-1": 240, "symmetry": "Eu (⊥ c)", "relative_intensity": 41, "raman_active": false, "kinetic_energy": "O 56%, S 39%"}, {"frequency_cm-1": 266, "symmetry": "Eg", "relative_intensity": null, "raman_active": true, "kinetic_energy": "S 89%"}, {"frequency_cm-1": 289, "symmetry": "A1g", "relative_intensity": null, "raman_active": true, "kinetic_energy": "S 92%"}, {"frequency_cm-1": 294, "symmetry": "B2u", "relative_intensity": null, "raman_active": false, "kinetic_energy": "O 100%"}, {"frequency_cm-1": 306, "symmetry": "B1g", "relative_intensity": null, "raman_active": true, "kinetic_energy": "O 100%"}, {"frequency_cm-1": 357, "symmetry": "A1g", "relative_intensity": null, "raman_active": true, "kinetic_energy": "O 49%, Ti 44%"}, {"frequency_cm-1": 441, "symmetry": "A2u (∥ c)", "relative_intensity": 23, "raman_active": false, "kinetic_energy": "O 74%"}, {"frequency_cm-1": 525, "symmetry": "Eg", "relative_intensity": null, "raman_active": true, "kinetic_energy": "O 99%", "motion": "stretches Ti–O"}, {"frequency_cm-1": 526, "symmetry": "Eu (⊥ c)", "relative_intensity": 54, "raman_active": false, "kinetic_energy": "O 99%", "motion": "stretches Ti–O"}, {"frequency_cm-1": 582, "symmetry": "A1g", "relative_intensity": null, "raman_active": true, "kinetic_energy": "Ti 55%, O 44%"}, {"frequency_cm-1": 884, "symmetry": "A2u (∥ c)", "relative_intensity": 90, "raman_active": false, "kinetic_energy": "O 89%", "motion": "stretches Ti–O"}]}, "structure": {"cell": {"a": 3.778, "c": 22.951}, "sites": [["Tb", "4e", 0, 0, 0.3339], ["Ti", "4e", 0, 0, 0.0783], ["O", "2a", 0, 0, 0], ["O", "8g", 0, 0.5, 0.099], ["S", "4e", 0, 0, 0.2046]], "relaxed_in": "r²SCAN", "starting_structure": "a measured one from the Crystallography Open Database"}, "ground_state": {"method": "r²SCAN", "program": "our DFT code", "energy_above_hull_meV_per_atom": 0, "magnetic_order_without_4f_moments": "none"}, "notes_on_the_results": {"notes": ["The second strongest line, at 884 cm⁻¹, is 90% as strong as the strongest, so a small error could make them change places.", "The Born charges, as means over directions and each element's atoms, are 3.77 for Tb, 6.58 for Ti, −3.16 for O and −2.44 for S. A line's dipole needn't follow from the mean Born charges, since their principal values run from −8.22 to −0.83 for O.", "The remaining notes are on the crystal's structure and ground state.", "At its size, the gap in r²SCAN is typically 20 to 40% too narrow, by our tests, and can be under half the real one."]}, "run_times": {"this_property": ["Our DFT code, r²SCAN DFPT Γ-point phonons, permittivity and Born charges with their ground state (11 atoms, 128 k-points, 512-point k-mesh for the field's response in a reduced basis, 1,536-point k-mesh for the sum of the electric susceptibility): 8.1 min on 16 vCPUs (AMD EPYC)."]}}